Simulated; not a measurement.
{"formula": "BN", "space_group": "F-43m", "property": "point defect", "of": {"defect": "O on N's site"}, "method": {"name": "DD-RSH-CAM supercell at one k-point, with the atoms relaxed from where r²SCAN left them after a search in PBEsol, and corrected for its size, with r²SCAN's changes of energy in a larger supercell of 280 atoms", "program": "VASP 6.6.1, with our DFT code for the band gap and the permittivities, and pydefect 0.10.1 for the correction", "known_error": "Seventeen donors' levels were 0.19 eV from measured ones on average, but the six deeper than 0.1 eV were 0.4 off and the worst 1.7; those tests had no larger supercell and no relaxation in the hybrid."}, "notes": ["Charges from +1 to −1 were calculated, in a supercell of 128 atoms whose images lie 10.2 Å apart. There, at one mean-value k-point, away from Γ, VASP relaxed eight defect structures with PBEsol, and then, with r²SCAN, the best at each charge that the defect held. A relaxation stops, often at its first step in the second functional, once it is predicted to gain under 4 meV more in the first or 8 meV in the second, and that gain is counted. One that runs out of steps may have up to 50 meV left. The size correction (after Kumagai and Oba) uses a static permittivity of 6.9.", "Only the nearest neighbours are listed, so longer bonds may be left out.", "The remaining notes are on the crystal's structure and ground state.", "The measured crystal that matches it was made under high pressure, and may be only metastable at normal pressure.", "A real form can lie above another if it is made at high pressure or temperature. DFT can also misrank two forms, as r²SCAN puts rutile above anatase, and hcp Co above bcc.", "The gap in r²SCAN is typically 20 to 30% too narrow, by our tests."], "caution": "Some of these results are doubtful; see the notes after them.", "structure": {"cell": {"a": 3.61}, "sites": [["B", "4a", 0, 0, 0], ["N", "4c", 0.25, 0.25, 0.25]], "relaxed_in": "r²SCAN", "starting_structure": "a measured one from the Crystallography Open Database"}, "values": {"host_band_gap_eV": 6.56, "stable_charges": [1, 0, -1], "further_charges_may_be_stable": true, "transition_levels": [{"charges": "+1/0", "above_valence_band_eV": 5.97, "below_conduction_band_eV": 0.59}, {"charges": "0/-1", "above_valence_band_eV": 6.4, "below_conduction_band_eV": 0.16}], "capture_of_a_carrier": {"charge_before": 0, "captures": "hole", "zero_phonon_line_eV": 5.97, "relaxation_energy_eV": 0.97, "mean_phonon_energy_meV": 92, "huang_rhys_factor": 10.5, "classical_barrier_to_nonradiative_capture_eV": 6.48, "emission_peak_if_radiative_eV": 5.0, "emission_width_at_300_K_eV": 0.72}}, "measured": ["Measured on BN (hexagonal, P63/mmc): defect level below the conduction band 0.56 eV (for O, donor, O on N site, temperature-dependent resistivity).", "Measured on BN (h-BN, P63/mmc): defect level below the conduction band 0.6 eV (for O, donor, O on N site)."], "ground_state": {"method": "r²SCAN", "program": "our DFT code", "energy_above_hull_meV_per_atom": 59, "magnetic_order": "none"}, "notes_on_the_results": {"notes": ["VASP then relaxed the perfect cell and four of the defect's structures in DD-RSH-CAM, on the same lattice. The perfect cell's atoms hardly moved. The valence-band top is the perfect cell's highest level, moved by r²SCAN's step from its k-point to the true top, and the gap of 6.6 eV is DD-RSH-CAM's by our DFT code. DD-RSH-CAM's share of exact exchange falls from 100% at short range to 22% at long range, which is the inverse of the crystal's electronic permittivity, and is half way between at 0.3 Å.", "With r²SCAN, VASP also relaxed the states that are stable or nearly so in a larger supercell, of 280 atoms whose images lie 13.0 Å apart, and corrected them likewise. That changed their energies by −0.03 eV at +1 and 0.00 eV at 0. DD-RSH-CAM wasn't run in that cell, and its energies at those charges are given the same changes.", "As the Fermi level rises through the gap, the defect's charge goes from +1 to 0, then −1. (+1/0) lies 5.97 eV above the valence-band top and 0.59 eV below the conduction-band bottom. (0/−1) lies 6.40 eV above the valence-band top and 0.16 eV below the conduction-band bottom.", "Counting from the valence-band top, the study from r²SCAN's energies, in HSE06's gap of 5.8 eV, has (+1/0) at 5.20 eV. That puts (+1/0) 0.60 eV below HSE06's conduction-band bottom. That study's energy at a charge of 0 isn't plain r²SCAN's, whose self-interaction tends to spread a carrier. The trapped electron's energy is taken from its orbital, as calculated in the same structure without that carrier. Not all of that study's levels are settled.", "At a charge of +1, it has 4 B at 1.64 Å, where N had 4 B at 1.56 Å. At a charge of 0, with one unpaired electron and 58% of the atoms' spin on one B, it has 3 B at 1.54 Å, where N had 4 B at 1.56 Å. At a charge of −1, it has 3 B at 1.53 Å, where N had 4 B at 1.56 Å.", "The defect's own relaxation in DD-RSH-CAM gained 0.00 eV at +1, 0.01 eV at 0 and 0.01 eV at −1. With self-interaction taken out, the study in r²SCAN traps an electron 0.60 eV from the conduction-band bottom, at a charge of 0. Methods can differ by half an eV or more on such a carrier, even on one structure.", "At a charge of 0 the defect can capture a hole from the valence-band top, which frees 5.97 eV. The atoms then move, by 1.5 amu^½ Å in mass-weighted distance, and give 0.97 eV to phonons, so the emission peaks at 5.00 eV. Of that relaxation, 0.15 eV is the correction for the cell's size, mostly for the ions' polarisation beyond it. The motion and its forces are only those within the cell. By the forces that set off that motion, the phonons' mean energy is 92 meV, and so the Huang–Rhys factor is 10. That makes the band 0.70 eV wide at half its height in the cold, and 0.72 eV at 300 K. The two states' parabolas cross 6.5 eV up, which is the classical barrier to capture without light. Any error in DD-RSH-CAM's gap passes into these energies. Stiff modes rule the phonons' mean energy, so the Huang–Rhys factor is a lower bound. This hybrid's light wasn't checked against measurement.", "No starting structure put a second electron into the first one's distortion, so a state with two may lie lower than any here, which would deepen its level or add one.", "The remaining notes are on the crystal's structure and ground state.", "The crystal lies 59 meV per atom above another structure of this formula, a measured one (COD 9008997) in space group P6_3/mmc, whose strongest bonds, judged by their lengths, form layers."]}, "run_times": {"this_property": ["Our DFT code, r²SCAN DFPT permittivity and Born charges with their ground state (2 atoms, 9×9×9 k-mesh, 9×9×9 k-mesh for the density and further k-points of its own for the field's response): 4 s on 4 vCPUs (AMD EPYC).", "Our DFT code, RPA@r²SCAN dielectric matrix at one q-point with its ground state (2 atoms, 3×3×3 k-mesh, 106 empty bands, 150 eV screening cutoff): 1 s on 4 vCPUs (AMD EPYC).", "Our DFT code, DD-RSH-CAM single point (2 atoms, 432 k-points): 3 s on 16 vCPUs (AMD EPYC).", "Our DFT code, DD-RSH-CAM's screened stand-in single point with band energies (2 atoms, 432 k-points, bands at 1 k-point): 5 s on 16 vCPUs (AMD EPYC).", "Our DFT code, r²SCAN single point (2 atoms, 9×9×9 k-mesh): 5 s on 4 vCPUs (AMD EPYC).", "Our DFT code, HSE06 single point with band energies (2 atoms, 432 k-points, bands at 1 k-point): 8 s on 16 vCPUs (AMD EPYC).", "Our DFT code, r²SCAN single point with band energies (2 atoms, 11×11×11 k-mesh, bands at 4 k-points): 2 s on 4 vCPUs (Intel Xeon 6975P-C).", "Our DFT code, r²SCAN DFPT Γ-point phonons, permittivity and Born charges with their ground state (2 atoms, 9×9×9 k-mesh, 9×9×9 k-mesh for the density and further k-points of its own for the field's response): 5 s on 4 vCPUs (Intel Xeon 6975P-C).", "pydefect, finite-size charge corrections, 16 runs: 1 to 4 s each on 4 vCPUs, summing to 42 s.", "Its runs, timed or not, include those on the perfect crystal, and the semilocal search for the defect's structures."]}}